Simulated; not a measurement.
{"formula": "C3H9NOSi", "space_group": "P2_1/c", "property": "refractive index and optical absorption", "method": {"name": "r²SCAN+rVV10 by independent particles, moved to HSE06's gap, without excitons, local fields, phonons or spin–orbit coupling", "program": "dft", "known_error": "In our tests on three crystals of molecules or rare-gas atoms the refractive index was 6 to 9% too high, partly because their relaxed cells are denser than the measured ones."}, "notes": ["Local fields, which are strong in a molecule or a molecular ion, would lower the index most along its bonds, and can halve the birefringence, though they hardly changed a carbonate's.", "The onsets rest on HSE06's gap, which is too narrow in such crystals, and leave out excitons, which lower a real edge and so take back much of that error, or reverse it. In our two tests, that gap lay 0.3 and 0.4 eV above the measured edge of absorption.", "Coordinates of k are in the reciprocal axes of the conventional cell.", "The remaining notes are on the crystal's structure and ground state.", "In a crystal of molecules, the gap in r²SCAN+rVV10 was typically 35 to 45% narrower than by G₀W₀ in our tests."], "structure": {"cell": {"a": 8.241, "b": 7.24, "c": 9.359, "beta": 93.18}, "sites": [["N", "4e", 0.214, 0.0637, 0.3419], ["H", "4e", 0.0961, 0.7056, 0.691], ["H", "4e", 0.0823, 0.5494, 0.1746], ["H", "4e", 0.1019, 0.6895, 0.0214], ["H", "4e", 0.1602, 0.1342, 0.0792], ["H", "4e", 0.1581, 0.0128, 0.9171], ["H", "4e", 0.3345, 0.1385, 0.9762], ["H", "4e", 0.3573, 0.0777, 0.6883], ["H", "4e", 0.4117, 0.7716, 0.8706], ["H", "4e", 0.4093, 0.6191, 0.6391], ["Si", "4e", 0.4655, 0.607, 0.7915], ["C", "4e", 0.0469, 0.6805, 0.1248], ["C", "4e", 0.1336, 0.1964, 0.3941], ["C", "4e", 0.2026, 0.1388, 0.9705], ["O", "4e", 0.3864, 0.0855, 0.361]], "relaxed_in": "r²SCAN+rVV10", "starting_structure": "a measured one from the Crystallography Open Database"}, "values": {"refractive_index_at_long_wavelengths": 1.61, "electronic_permittivity": 2.59, "refractive_index_at_589_nm": 1.63, "refractive_index_at_589_nm_by_polarisation": {"at 16° from c": 1.56, "along b": 1.63, "at 13° from a": 1.69}, "birefringence_at_long_wavelengths": 0.127, "birefringence_at_589_nm": 0.137, "abbe_number": 45, "onset_of_direct_absorption_at_1_per_μm_eV": 5.86, "onset_above_band_gap_eV": 0.03, "onset_of_direct_absorption_at_10_per_μm_eV": 5.95, "direct_absorption_at_589_nm_per_μm": 0, "efficiency_of_an_ideal_solar_cell_0.5_μm_thick_by_direct_absorption_percent": 0.0}, "ground_state": {"method": "r²SCAN+rVV10", "program": "dft", "energy_above_hull_meV_per_atom": 436, "magnetic_order": "none"}, "notes_on_the_results": {"notes": ["Every transition is moved up by 1.14 eV, which makes the least direct gap 5.86 eV, as in HSE06. The band gap in HSE06 is 5.83 eV, and without phonons nothing is absorbed between the two.", "The transition across r²SCAN+rVV10's least direct gap, at the zone-boundary point k = (0, 0.5, 0), is weak: its Kane energy 2|p|²/m is 0.67 eV, as a mean over polarisations. Several states lie at each end, and the Kane energy is summed over those at one end. The first transition at that point whose mean Kane energy is 1 eV or more lies 0.35 eV higher. But absorption is strong just above that gap, so the transition across the least direct gap doesn't describe the edge.", "Some polarisation reaches 1 per μm at 5.86 eV, and at 6.18 eV all of them do, a spread of 0.32 eV. The first polarisation lies at 29° from a and the last at 28° from c, 86° apart.", "Up to 13 eV, the mean ε₂, smoothed by 0.1 eV, has peaks of 2.7 at 6.5 eV and 4.1 at 10.2 eV.", "The remaining notes are on the crystal's structure and ground state.", "Its volume ends 9% smaller than in the measured structure from which it began. The calculation leaves out thermal and zero-point expansion."]}, "run_times": {"this_property": ["HSE06 single point with band energies (60 atoms, 12 k-points, bands at 6 k-points): 28 s on 16 vCPUs (Intel Xeon).", "r²SCAN+rVV10 single point with independent-particle optics (60 atoms, 36 k-points, 18-point k-mesh for the optics, 211 bands, k·p interpolation between the k-points): 25 s on 16 vCPUs (AMD EPYC).", "r²SCAN+rVV10 single point with independent-particle optics (60 atoms, 36 k-points, 1 k-point for the optics, 95 empty bands): 19 s on 16 vCPUs (AMD EPYC).", "Together these used 19 vCPU-minutes."]}}